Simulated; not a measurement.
{"formula": "WMo3Se8", "space_group": "P-6m2", "property": "shifts of the vibrations at Γ with pressure", "method": {"name": "harmonic modes at Γ, from force constants by displacements in r²SCAN+rVV10, in cells with 2% less and more volume, with the shape and atoms relaxed", "program": "The DFT code, with our own scripts for the modes and their slopes", "known_error": "In our tests on 14 insulators without moments, half of 62 measured slopes, all under 10 cm⁻¹ per GPa, were met within 0.4, and nine in ten within 1.1."}, "notes": ["A Grüneisen parameter is −d ln ν/d ln V, and a slope is that times the frequency over the bulk modulus, both at zero pressure and 0 K.", "Under 50 cm⁻¹ neither a Grüneisen parameter nor a slope counts as a value, since a small error in the forces can change them much.", "In our tests, two codes' Grüneisen parameters differed by up to 0.15 for lines above 170 cm⁻¹, and mostly by up to 0.4 for those from 90 to 150, and none under 90 was compared. For a line near 90 cm⁻¹ that pressure softens fast, they were −5.9 and −4.4.", "Polar modes are taken at their transverse frequencies.", "The values leave out spin–orbit coupling."], "caution": "Some of these results are doubtful; see the notes after them.", "values": {"highest_mode_slope_cm-1_per_GPa": 2.2, "highest_mode_gruneisen_parameter": 0.24, "least_gruneisen_parameter_of_modes_from_50_cm-1": 0.19, "modes": [{"frequency_cm-1": 16, "symmetry": "E′", "allowed_in": "Raman and infrared", "gruneisen_parameter": null, "slope_cm-1_per_GPa": null, "kinetic_energy_and_motion": "Se 54%, W 29%, Mo 17%"}, {"frequency_cm-1": 18, "symmetry": "E″", "allowed_in": "Raman", "gruneisen_parameter": null, "slope_cm-1_per_GPa": null, "kinetic_energy_and_motion": "Se 62%, Mo 38%"}, {"frequency_cm-1": 24, "symmetry": "E′", "allowed_in": "Raman and infrared", "gruneisen_parameter": null, "slope_cm-1_per_GPa": null, "kinetic_energy_and_motion": "Se 60%, Mo 32%"}, {"frequency_cm-1": 28, "symmetry": "A2″", "allowed_in": "infrared", "gruneisen_parameter": null, "slope_cm-1_per_GPa": null, "kinetic_energy_and_motion": "Se 53%, W 29%, Mo 17%"}, {"frequency_cm-1": 31, "symmetry": "A1′", "allowed_in": "Raman", "gruneisen_parameter": null, "slope_cm-1_per_GPa": null, "kinetic_energy_and_motion": "Se 62%, Mo 38%"}, {"frequency_cm-1": 42, "symmetry": "A2″", "allowed_in": "infrared", "gruneisen_parameter": null, "slope_cm-1_per_GPa": null, "kinetic_energy_and_motion": "Se 59%, Mo 33%"}, {"frequency_cm-1": 168, "symmetry": "E″", "allowed_in": "Raman", "gruneisen_parameter": 0.2, "slope_cm-1_per_GPa": 1.0, "kinetic_energy_and_motion": "Se 100%"}, {"frequency_cm-1": 169, "symmetry": "E′", "allowed_in": "Raman and infrared", "gruneisen_parameter": 0.3, "slope_cm-1_per_GPa": 1.3, "kinetic_energy_and_motion": "Se 100%"}, {"frequency_cm-1": 170, "symmetry": "E″", "allowed_in": "Raman", "gruneisen_parameter": 0.33, "slope_cm-1_per_GPa": 1.4, "kinetic_energy_and_motion": "Se 100%"}, {"frequency_cm-1": 175, "symmetry": "E″", "allowed_in": "Raman", "gruneisen_parameter": 0.26, "slope_cm-1_per_GPa": 1.2, "kinetic_energy_and_motion": "Se 100%; stretches W–Se"}, {"frequency_cm-1": 244, "symmetry": "A1′", "allowed_in": "Raman", "gruneisen_parameter": 0.2, "slope_cm-1_per_GPa": 1.3, "kinetic_energy_and_motion": "Se 100%; stretches Mo–Se"}, {"frequency_cm-1": 246, "symmetry": "A2″", "allowed_in": "infrared", "gruneisen_parameter": 0.32, "slope_cm-1_per_GPa": 2.0, "kinetic_energy_and_motion": "Se 100%; stretches Mo–Se"}, {"frequency_cm-1": 247, "symmetry": "A1′", "allowed_in": "Raman", "gruneisen_parameter": 0.39, "slope_cm-1_per_GPa": 2.5, "kinetic_energy_and_motion": "Se 100%; stretches Mo–Se"}, {"frequency_cm-1": 247, "symmetry": "E′", "allowed_in": "Raman and infrared", "gruneisen_parameter": 0.21, "slope_cm-1_per_GPa": 1.3, "kinetic_energy_and_motion": "Se 54%, W 46%; stretches W–Se"}, {"frequency_cm-1": 253, "symmetry": "A1′", "allowed_in": "Raman", "gruneisen_parameter": 0.33, "slope_cm-1_per_GPa": 2.1, "kinetic_energy_and_motion": "Se 100%; stretches W–Se"}, {"frequency_cm-1": 287, "symmetry": "E′", "allowed_in": "Raman and infrared", "gruneisen_parameter": 0.22, "slope_cm-1_per_GPa": 1.6, "kinetic_energy_and_motion": "Mo 62%, Se 38%; stretches Mo–Se"}, {"frequency_cm-1": 287, "symmetry": "E″", "allowed_in": "Raman", "gruneisen_parameter": 0.23, "slope_cm-1_per_GPa": 1.7, "kinetic_energy_and_motion": "Mo 62%, Se 38%; stretches Mo–Se"}, {"frequency_cm-1": 287, "symmetry": "E′", "allowed_in": "Raman and infrared", "gruneisen_parameter": 0.23, "slope_cm-1_per_GPa": 1.7, "kinetic_energy_and_motion": "Mo 62%, Se 38%; stretches Mo–Se"}, {"frequency_cm-1": 309, "symmetry": "A2″", "allowed_in": "infrared", "gruneisen_parameter": 0.23, "slope_cm-1_per_GPa": 1.8, "kinetic_energy_and_motion": "Se 54%, W 46%; stretches W–Se"}, {"frequency_cm-1": 353, "symmetry": "A2″", "allowed_in": "infrared", "gruneisen_parameter": 0.19, "slope_cm-1_per_GPa": 1.7, "kinetic_energy_and_motion": "Mo 62%, Se 38%; stretches Mo–Se"}, {"frequency_cm-1": 355, "symmetry": "A1′", "allowed_in": "Raman", "gruneisen_parameter": 0.23, "slope_cm-1_per_GPa": 2.1, "kinetic_energy_and_motion": "Mo 62%, Se 38%; stretches Mo–Se"}, {"frequency_cm-1": 355, "symmetry": "A2″", "allowed_in": "infrared", "gruneisen_parameter": 0.24, "slope_cm-1_per_GPa": 2.2, "kinetic_energy_and_motion": "Mo 62%, Se 38%; stretches Mo–Se"}], "bulk_modulus_GPa": 39, "percent_change_of_axes_for_1_percent_of_volume": {"a": 0.12, "c": 0.76}}, "structure": {"cell": {"a": 3.304, "c": 26.212}, "sites": [["W", "1a", 0, 0, 0], ["Mo", "1b", 0, 0, 0.5], ["Mo", "2h", "1/3", "2/3", 0.2502], ["Se", "2g", 0, 0, 0.187], ["Se", "2g", 0, 0, 0.3135], ["Se", "2h", "1/3", "2/3", 0.0635], ["Se", "2h", "1/3", "2/3", 0.4368]], "relaxed_in": "r²SCAN+rVV10", "starting_structure": "a calculated one from the Alexandria database"}, "ground_state": {"method": "r²SCAN+rVV10", "program": "dft", "energy_above_hull_meV_per_atom": 0, "magnetic_order": "none"}, "notes_on_the_results": {"notes": ["The lowest frequency is too near zero to tell whether the crystal would distort, since for such a vibration a real one under 20 cm⁻¹ can't be told from an imaginary one.", "In its harmonic spectrum, by frozen waves, a mode at Γ or on the zone's boundary is too soft, beside the calculation's noise, to be sure of its frequency or that it's real.", "The remaining notes are on the crystal's structure and ground state.", "The crystal's relaxation began in space group P3m1 with 12 atoms in the primitive cell, and ended within 0.03 Å of the higher symmetry of space group P-6m2.", "At its size, the gap in r²SCAN+rVV10 is typically 20 to 40% too narrow, by our tests, and can be under half the real one."]}, "run_times": {"this_property": ["r²SCAN+rVV10 relaxation in a fixed cell, 5 runs (12 atoms, 242 k-points): from 13 s (1 step) to 30 s (4 steps) on 16 vCPUs (AMD EPYC), summing to 96 s.", "r²SCAN+rVV10 finite-difference Γ-point phonons with their ground state, 4 runs (12 atoms): from 1.9 min (200 k-points) to 4.9 min (450 k-points) on 16 vCPUs (AMD EPYC), summing to 16 min.", "Together these used 4.6 vCPU-hours."]}}